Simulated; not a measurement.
{"formula": "Mg2HfRh5B2", "space_group": "P4/mbm", "property": "relaxed structure and formation energy", "method": {"name": "r²SCAN", "program": "dft", "known_error": "On alloys and other crystals with few anions or none in our tests, it missed measured formation enthalpies by 0.05 eV per atom and volumes by 1.5% on average. Its competing phases and elements may have used any of our builds. Put on one zero, their energies agreed within 0.13 meV per atom in nine of ten, but about one magnetic run in fifty ended in another state."}, "notes": ["A learned potential took the relaxation's first steps, and DFT finished it. No distortion of lower symmetry was looked for, except any that an order of spins or orbitals brings, so the crystal may be unstable against one.", "The values with spin–orbit coupling rest on a further run, with no atom moved. All the others leave it out.", "The hull is built from a list of measured and predicted phases of these elements, in the same method. Most of those were relaxed by a learned potential and then loosely by DFT, which in a few left the potential's cell as it was.", "In our tests the cohesive energies of 22 transition metals missed by 0.4 eV per atom on average, and a compound carries its elements' errors in proportion.", "The states at the Fermi level are averaged over about 0.1 eV.", "A label such as Rh1 counts that element's sites, in the structure's order.", "Our list of phases has no other structure of this formula, so none was compared."], "structure": {"cell": {"a": 9.523, "c": 2.996}, "sites": [["Mg", "4g", 0.1768, 0.6768, 0], ["Hf", "2a", 0, 0, 0], ["Rh", "2c", 0, 0.5, 0.5], ["Rh", "8j", 0.0713, 0.2225, 0.5], ["B", "4g", 0.3786, 0.8786, 0]], "relaxed_in": "r²SCAN", "before_relaxation": {"source": "a calculated one from the Alexandria database", "space_group": "P4/mbm", "cell": {"a": 9.612, "c": 3.005}, "sites": [["Mg", "4g", 0.1766, 0.6766, 0], ["Hf", "2a", 0, 0, 0], ["Rh", "2c", 0, 0.5, 0.5], ["Rh", "8j", 0.0716, 0.2218, 0.5], ["B", "4g", 0.3786, 0.8786, 0]]}}, "values": {"formation_energy_eV_per_atom": -0.674, "energy_above_hull_meV_per_atom": 65, "cohesive_energy_eV_per_atom": 5.61, "band_gap_eV": 0.0, "states_at_fermi_level_per_eV_per_atom": 0.23, "unenhanced_sommerfeld_coefficient_mJ_per_K2_per_mol_of_atoms": 0.55, "density_g_per_cm3": 9.33, "volume_Å3_per_atom": 13.59, "magnetic_order": "none", "formation_energy_with_spin_orbit_eV_per_atom": -0.673, "band_gap_with_spin_orbit_eV": 0.0, "states_at_fermi_level_with_spin_orbit_per_eV_per_atom": 0.23, "dimensions_of_bonding": 3, "is_polar": false, "nearest_neighbours_Å": {"Rh–B": 2.16, "Hf–Rh": 2.68, "Mg–B": 2.72}, "neighbours": {"Mg": "3 B (1 at 2.72 and 2 at 2.89 Å), 10 Rh (2 at 2.81, 4 at 2.86 and 4 at 2.96 Å) and 2 Mg at 3.00 Å", "Hf": "8 Rh at 2.68 Å and 2 Hf at 3.00 Å", "Rh1": "4 B at 2.22 Å, 6 Rh (4 at 2.73 and 2 at 3.00 Å) and 4 Mg at 2.81 Å", "Rh2": "2 B at 2.16 Å (88° apart), 2 Hf at 2.68 Å, 4 Rh (1 at 2.73, 1 at 2.78 and 2 at 3.00 Å) and 4 Mg (2 at 2.86 and 2 at 2.96 Å)", "B": "6 Rh (4 at 2.16 and 2 at 2.22 Å) and 3 Mg (1 at 2.72 and 2 at 2.89 Å)"}, "shortest_distances_of_other_pairs_Å": {"Mg–Hf": 3.51}, "lowest_mixture_of_other_formulas": [{"formula": "Mg5Rh8B4", "space_group": "Cmmm", "share_of_atoms": 0.551, "formation_energy_eV_per_atom": -0.604, "structure_is_by_analogy": true}, {"formula": "Hf2Rh6B", "space_group": "Fm-3m", "share_of_atoms": 0.276, "formation_energy_eV_per_atom": -0.913, "structure_is_by_analogy": true}, {"formula": "Mg2HfRh3", "space_group": "P-3m1", "share_of_atoms": 0.114, "formation_energy_eV_per_atom": -0.805, "structure_is_by_analogy": true}, {"formula": "HfB2", "space_group": "P6/mmm", "share_of_atoms": 0.059, "formation_energy_eV_per_atom": -1.07, "structure_is_from": "the Materials Project"}], "energy_above_that_mixture_meV_per_atom": 65}, "notes_on_the_results": {"notes": ["The formation energy is relative to hcp Mg, hcp Hf, fcc Rh and α-rhombohedral B.", "No lower state came from starting with parallel spins.", "Its electrons could fill whole bands, but these overlap the next by at least 1.66 eV."]}, "run_times": {"relaxation_and_ground_state": ["The learned potential PET-MAD, first guess at the structure, which DFT may not use (20 atoms): 14 s on 4 vCPUs (AMD EPYC).", "r²SCAN single point, 4 runs (20 atoms): from 13 s (112 k-points, light settings) to 33 s (32 k-points, spin-polarised) on 4 vCPUs (Intel Xeon), summing to 98 s.", "r²SCAN single point (20 atoms, 324 k-points): 20 s on 16 vCPUs (Intel Xeon).", "r²SCAN relaxation (20 atoms, 144 k-points, 5 steps): 19 s on 16 vCPUs (Intel Xeon).", "r²SCAN single point with band energies (20 atoms, 144 k-points, bands at 114 k-points): 26 s on 16 vCPUs (Intel Xeon).", "r²SCAN single point with density of states (20 atoms, 90 k-points, 720-point k-mesh for the density of states): 12 s on 16 vCPUs (Intel Xeon).", "r²SCAN+SOC single point with density of states (20 atoms, 90 k-points, 720-point k-mesh for the density of states): 89 s on 16 vCPUs (Intel Xeon).", "Together these used 52 vCPU-minutes."]}}